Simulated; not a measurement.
{"layers_of": "Cu", "formula": "Cu", "series": "Only the coverage changes.", "face": "η₂-CuAl(001)", "about": "Part of a network of reactions for the thermal atomic layer deposition of CuAl on itself. The slab was cut from the crystal at rev-vdW-DF2's lattice (a = 12.064, b = 4.085, c = 6.914 Å), and is 11.3 Å thick, with its lowest 70% of atoms held and Al and Cu outermost. That cell is monoclinic, with β = 124.9°. In rev-vdW-DF2 it had the lowest surface energy of 43 endings of 6 low-index faces that aren't polar, each in its smallest cell, at chemical potentials midway between those of the film's equilibria with its two neighbouring solids. In rev-vdW-DF2's tests of this slab with Cl, CO and an adatom, a finer k-mesh than the energies' moved an energy of adsorption by up to 0.02 eV (1.6%), a wider cell (where the site was the same) by 0.01 eV (1.1%), and more held layers by 0.05 eV (3.6%), where the percentages are of those energies' mean size. The film is taken to be this form of the crystal, though it may grow in another, or be amorphous.", "method": "Plane-wave PAW DFT in our DFT code. rev-vdW-DF2 made the structures and vibrations, from starts that learned potentials proposed, and r²SCAN+rVV10, optB88-vdW and RPBE are single points on those structures. optB88-vdW is close kin to rev-vdW-DF2, so their agreement shows little. RPBE has no dispersion, so it binds large fragments too weakly, to the slab and to each other. A star marks what is adsorbed. Energies are electronic, with no zero-point energy unless they say so. PET-MAD ran with D3 dispersion. The slab is Al60Cu55, with its lowest 80 atoms held, in a cell of 1.23 nm² by 27.5 Å, with a dipole correction. Its k-mesh is 2×2 shifted for structures and 3×3 shifted for energies, which are extrapolated from a Gaussian smearing of 0.2 eV. Each energy had a search for lower electronic states. rev-vdW-DF2's also tested for a magnet, and the other methods have spin only where it found one. Each layer is the lowest that was found with every copy whole and touching the slab, and with no atom of the slab over about 1.8 Å from its site. It has to repeat with the cell, so an order that doesn't fit is missed. Copies may not come within bonding distance, of about 1.25 single bonds, except by metal, Si or B atoms, or as bare P. Nothing here tests a layer against breaking up, or against a compound of the film.", "known_errors": ["Against 9 binding energies of H, O and small molecules on Ru, Rh and Ir, derived from measurements, the mean absolute error was 0.33 eV (29% of the mean size) in rev-vdW-DF2, 0.49 (43%) in r²SCAN+rVV10, 0.33 (29%) in optB88-vdW and 0.29 (25%) in RPBE. In rev-vdW-DF2, all of them were too strong. RPBE's error is mostly that of NH₃ and two alkanes, which it binds too weakly or not at all. In rev-vdW-DF2, 7 differences between them of over 0.2 eV (0.61 on average) were 25% off, and 100% had the right sign. So rev-vdW-DF2 missed our pass mark (0.2 eV and 25%, with differences under 50% off and 85% right in sign). Trends between faces are barely tested. No measured case had a halogen, a precursor or a large ligand, or was on Mo or a compound.", "Against the 7 densest layers seen in vacuum on Ru and Rh, the mean absolute error was 0.10 of a layer (17% of the mean size) in rev-vdW-DF2, 0.14 (23%) in r²SCAN+rVV10, 0.10 (17%) in optB88-vdW and 0.08 (14%) in RPBE. Ours end where one more molecule binds by under 30 kT, partly at assumed temperatures, and Cl's and Br's were 56% and 31% too dense in rev-vdW-DF2, though slow sticking may limit the measured ones. Against 2 measured falls of binding with coverage on Ru, the mean absolute error was 0.18 eV (41% of the mean size) in rev-vdW-DF2, 0.15 (34%) in r²SCAN+rVV10, 0.18 (40%) in optB88-vdW and 0.07 (16%) in RPBE. So rev-vdW-DF2 met our pass mark (20% in the layers, and 0.2 eV and 50% in the falls). No measured case was of a large ligand, or on Mo or a compound.", "For 42 random fragments and faces, a search twice as long from another seed differed by 0.010 eV a copy on average over 216 counts (4% of their mean change with coverage), and 0.24 at worst, where no atom of the slab had moved by over 0.8 Å. Where one had, it was 0.037 eV a copy on average over 69 counts (11% of their mean change with coverage), and 0.23 at worst.", "In 54 random cases with no spin in the narrower cells, VASP's r²SCAN+rVV10 gave the changes in a copy's mean energy with coverage within 0.011 eV of this program's on average (2.4% of their mean size), and 0.05 eV at worst."], "search": "At each count the learned potential PET-MAD began 64 to 96 relaxations, of ordered and random arrangements and of changes to the lowest. Another learned potential also ranked the lowest, with short anneals. DFT relaxed up to 4 of each count, and a lower one may exist.", "reaction": "Cu(solid) → Cu*", "how_to_read": "A further copy's energy is the mean for those added since the row before. Structures have z from the clean slab's highest atom. Only the last listed copy vibrates, with everything else still, and it needn't be a typical one.", "clean_face_in_rev-vdW-DF2": {"sides_Å": [[11.86, 0.0], [-5.73, 10.39]], "repeats_of_its_smallest_cell": 5, "work_function_eV": 4.09, "highest_atoms_Å": "Cu -0.30 7.53 -1.24; Cu -3.82 9.61 -1.24; Cu 3.22 5.45 -1.24; Cu 6.74 3.37 -1.24; Cu 10.25 1.30 -1.24; Cu 7.70 0.99 -1.13; Cu 4.18 3.06 -1.13; Cu 5.49 9.30 -1.13; Cu -2.85 7.22 -1.13; Cu 0.66 5.14 -1.13; Al -1.62 9.31 -0.19; Al 0.59 1.00 -0.19; Al 1.90 7.24 -0.19; Al 5.42 5.16 -0.19; Al 8.94 3.08 -0.19; Cu 0.84 9.46 -0.05; Cu 3.05 1.15 -0.05; Cu 4.36 7.38 -0.05; Cu 7.88 5.30 -0.05; Cu -0.47 3.23 -0.05; Al 5.52 1.32 0.00; Al 2.00 3.39 0.00; Al 3.31 9.63 0.00; Al 6.83 7.55 0.00; Al -1.51 5.47 0.00"}, "layers": [{"copies": 1, "per_nm²": 0.8, "each_further_copy_eV": {"rev-vdW-DF2": 0.56, "r²SCAN+rVV10": 0.84, "optB88-vdW": 0.5, "RPBE": 0.47, "range": "0.37 eV, 62% of their mean size (0.34 eV without RPBE)", "signs": "agree"}, "in_rev-vdW-DF2": {"copies_by_their_bonds": {"Cu to 3 Al and 2 Cu": 1}, "bonds_to_the_slab_Å": {"Cu–Al": "2.45", "Cu–Cu": "2.51 to 2.57"}, "mean_bader_charge_e": -0.8, "work_function_eV": 4.26, "largest_move_of_a_slab_atom_Å": 0.36, "the_last_copy's_wavenumbers_cm-1": "129 131 142", "structure_Å": "Cu 0.70 5.19 1.15"}}, {"copies": 3, "per_nm²": 2.4, "each_further_copy_eV": {"rev-vdW-DF2": -0.08, "r²SCAN+rVV10": -0.01, "optB88-vdW": -0.1, "RPBE": -0.18, "range": "0.17 eV, of values near zero (0.09 eV without RPBE)", "signs": "too near zero to tell"}, "mean_of_all_copies_eV": {"rev-vdW-DF2": 0.13, "r²SCAN+rVV10": 0.27, "optB88-vdW": 0.1, "RPBE": 0.04}, "in_rev-vdW-DF2": {"copies_by_their_bonds": {"Cu to 3 Al and 2 Cu": 3}, "bonds_to_the_slab_Å": {"Cu–Al": "2.44 to 2.49", "Cu–Cu": "2.54 to 2.61"}, "to_the_nearest_other_copy_Å": "2.47", "contacts_of_bonding_length_between_copies": {"Cu–Cu": 2}, "mean_bader_charge_e": -0.65, "work_function_eV": 4.5, "largest_move_of_a_slab_atom_Å": 0.41, "the_last_copy's_wavenumbers_cm-1": "132 156 176", "structure_Å": "Cu 5.50 9.33 1.21; Cu -2.83 7.25 1.21; Cu -3.89 9.48 1.21"}}, {"copies": 5, "per_nm²": 4.1, "each_further_copy_eV": {"rev-vdW-DF2": 0.03, "r²SCAN+rVV10": 0.09, "optB88-vdW": 0.02, "RPBE": -0.05, "range": "0.14 eV, of values near zero (0.07 eV without RPBE)", "signs": "differ, but only by RPBE's"}, "mean_of_all_copies_eV": {"rev-vdW-DF2": 0.09, "r²SCAN+rVV10": 0.2, "optB88-vdW": 0.07, "RPBE": 0.0}, "in_rev-vdW-DF2": {"copies_by_their_bonds": {"Cu to 3 Al and 2 Cu": 5}, "bonds_to_the_slab_Å": {"Cu–Al": "2.46 to 2.49", "Cu–Cu": "2.53 to 2.67"}, "to_the_nearest_other_copy_Å": "2.47 to 2.48", "contacts_of_bonding_length_between_copies": {"Cu–Cu": 4}, "mean_bader_charge_e": -0.6, "work_function_eV": 4.63, "largest_move_of_a_slab_atom_Å": 0.38, "the_last_copy's_wavenumbers_cm-1": "131 147 177", "structure_Å": "Cu -2.86 7.26 1.19; Cu 4.22 3.08 1.19; Cu -0.40 7.42 1.21; Cu 3.18 5.31 1.21; Cu 0.70 5.20 1.26"}}, {"copies": 10, "per_nm²": 8.1, "each_further_copy_eV": {"rev-vdW-DF2": -0.06, "r²SCAN+rVV10": -0.02, "optB88-vdW": -0.06, "RPBE": -0.13, "range": "0.11 eV, of values near zero (0.04 eV without RPBE)", "signs": "too near zero to tell"}, "mean_of_all_copies_eV": {"rev-vdW-DF2": 0.02, "r²SCAN+rVV10": 0.09, "optB88-vdW": 0.0, "RPBE": -0.06}, "in_rev-vdW-DF2": {"copies_by_their_bonds": {"Cu to 3 Al and 2 Cu": 10}, "bonds_to_the_slab_Å": {"Cu–Al": "2.47 to 2.53", "Cu–Cu": "2.57 to 2.65"}, "to_the_nearest_other_copy_Å": "2.47", "contacts_of_bonding_length_between_copies": {"Cu–Cu": 10}, "mean_bader_charge_e": -0.54, "work_function_eV": 4.9, "largest_move_of_a_slab_atom_Å": 0.34, "the_last_copy's_wavenumbers_cm-1": "128 143 175", "structure_Å": "Cu -3.89 9.48 1.22; Cu 6.66 3.25 1.22; Cu -0.37 7.40 1.22; Cu 10.18 1.17 1.22; Cu 3.15 5.33 1.22; Cu -2.84 7.24 1.26; Cu 7.72 1.01 1.26; Cu 0.68 5.17 1.26; Cu 5.51 9.32 1.26; Cu 4.20 3.09 1.26"}}, {"copies": 13, "per_nm²": 10.6, "each_further_copy_eV": {"rev-vdW-DF2": 0.29, "r²SCAN+rVV10": 0.37, "optB88-vdW": 0.29, "RPBE": 0.21, "range": "0.16 eV, 55% of their mean size (0.08 eV without RPBE)", "signs": "agree"}, "mean_of_all_copies_eV": {"rev-vdW-DF2": 0.08, "r²SCAN+rVV10": 0.15, "optB88-vdW": 0.07, "RPBE": 0.0}, "in_rev-vdW-DF2": {"copies_by_their_bonds": {"Cu to 3 Al and 2 Cu": 10, "Cu to 1 Al": 2, "Cu to 1 Cu": 1}, "bonds_to_the_slab_Å": {"Cu–Al": "2.41 to 2.62", "Cu–Cu": "2.41 to 2.76"}, "to_the_nearest_other_copy_Å": "2.45 to 2.48", "contacts_of_bonding_length_between_copies": {"Cu–Cu": 21}, "mean_bader_charge_e": -0.41, "work_function_eV": 4.83, "largest_move_of_a_slab_atom_Å": 0.41, "the_last_copy_is_bonded": "Cu to 1 Al", "the_last_copy's_wavenumbers_cm-1": "92 143 166", "structure_Å": "Cu -3.88 9.45 1.24; Cu 6.70 3.29 1.26; Cu -0.39 7.39 1.29; Cu 10.20 1.23 1.30; Cu 3.15 5.33 1.24; Cu -2.85 7.19 1.32; Cu 7.75 1.08 1.31; Cu 0.68 5.17 1.35; Cu 5.50 9.34 1.28; Cu 4.23 3.10 1.27; Cu -1.55 5.36 2.41; Cu -0.41 3.16 2.26; Cu 8.99 3.23 2.24"}}, {"copies": 15, "per_nm²": 12.2, "each_further_copy_eV": {"rev-vdW-DF2": 0.14, "r²SCAN+rVV10": 0.19, "optB88-vdW": 0.15, "RPBE": 0.07, "range": "0.12 eV, 87% of their mean size (0.05 eV without RPBE)", "signs": "agree"}, "mean_of_all_copies_eV": {"rev-vdW-DF2": 0.09, "r²SCAN+rVV10": 0.16, "optB88-vdW": 0.08, "RPBE": 0.01}, "in_rev-vdW-DF2": {"copies_by_their_bonds": {"Cu to 3 Al and 2 Cu": 10, "Cu to 1 Al": 4, "Cu to 1 Cu": 1}, "bonds_to_the_slab_Å": {"Cu–Al": "2.39 to 2.63", "Cu–Cu": "2.56 to 2.75"}, "to_the_nearest_other_copy_Å": "2.45 to 2.48", "contacts_of_bonding_length_between_copies": {"Cu–Cu": 30}, "mean_bader_charge_e": -0.35, "work_function_eV": 4.83, "largest_move_of_a_slab_atom_Å": 0.4, "the_last_copy_is_bonded": "Cu to 1 Al", "the_last_copy's_wavenumbers_cm-1": "109 146 161", "structure_Å": "Cu -3.86 9.51 1.26; Cu 6.67 3.29 1.26; Cu -0.38 7.40 1.30; Cu 10.26 1.31 1.34; Cu 3.14 5.32 1.30; Cu -2.85 7.23 1.32; Cu 7.79 1.11 1.32; Cu 0.67 5.14 1.37; Cu 5.56 9.44 1.32; Cu 4.19 3.07 1.32; Cu -1.56 5.45 2.47; Cu -0.46 3.24 2.47; Cu 8.96 3.35 2.21; Cu 0.82 1.16 2.21; Cu 2.01 3.35 2.47"}}, {"copies": 18, "per_nm²": 14.6, "each_further_copy_eV": {"rev-vdW-DF2": 0.14, "r²SCAN+rVV10": 0.18, "optB88-vdW": 0.15, "RPBE": 0.08, "range": "0.10 eV, 73% of their mean size (0.04 eV without RPBE)", "signs": "agree"}, "mean_of_all_copies_eV": {"rev-vdW-DF2": 0.1, "r²SCAN+rVV10": 0.16, "optB88-vdW": 0.09, "RPBE": 0.02}, "in_rev-vdW-DF2": {"copies_by_their_bonds": {"Cu to 3 Al and 2 Cu": 10, "Cu to 1 Al": 4, "Cu to 2 Al and 1 Cu": 2, "Cu to 1 Cu": 2}, "bonds_to_the_slab_Å": {"Cu–Al": "2.38 to 2.77", "Cu–Cu": "2.50 to 2.74"}, "to_the_nearest_other_copy_Å": "2.41 to 2.51", "contacts_of_bonding_length_between_copies": {"Cu–Cu": 39}, "mean_bader_charge_e": -0.31, "work_function_eV": 4.78, "largest_move_of_a_slab_atom_Å": 0.42, "the_last_copy_is_bonded": "Cu to 1 Al", "the_last_copy's_wavenumbers_cm-1": "131 135 156", "structure_Å": "Cu -3.75 9.56 1.37; Cu 6.76 3.40 1.38; Cu -0.37 7.46 1.32; Cu 10.20 1.17 1.32; Cu 3.07 5.29 1.31; Cu -2.83 7.22 1.36; Cu 7.61 0.83 1.40; Cu 0.57 5.13 1.39; Cu 5.59 9.38 1.34; Cu 4.17 3.11 1.39; Cu -2.59 4.78 2.01; Cu -0.71 3.20 2.43; Cu 8.69 2.55 2.70; Cu 0.64 1.07 2.40; Cu 1.84 3.27 2.46; Cu -0.84 9.86 1.96; Cu 3.15 1.14 2.48; Cu 5.67 1.66 2.69"}}, {"copies": 20, "per_nm²": 16.2, "each_further_copy_eV": {"rev-vdW-DF2": 0.19, "r²SCAN+rVV10": 0.2, "optB88-vdW": 0.21, "RPBE": 0.12, "range": "0.09 eV, 50% of their mean size (0.02 eV without RPBE)", "signs": "agree"}, "mean_of_all_copies_eV": {"rev-vdW-DF2": 0.11, "r²SCAN+rVV10": 0.17, "optB88-vdW": 0.1, "RPBE": 0.03}, "in_rev-vdW-DF2": {"copies_by_their_bonds": {"Cu to 3 Al and 2 Cu": 10, "Cu to 1 Al": 5, "Cu to 2 Al and 1 Cu": 3, "Cu to 1 Cu": 2}, "bonds_to_the_slab_Å": {"Cu–Al": "2.37 to 2.74", "Cu–Cu": "2.47 to 2.80"}, "to_the_nearest_other_copy_Å": "2.37 to 2.58", "contacts_of_bonding_length_between_copies": {"Cu–Cu": 48}, "mean_bader_charge_e": -0.29, "work_function_eV": 4.68, "largest_move_of_a_slab_atom_Å": 0.39, "the_last_copy_is_bonded": "Cu to 3 Al and 2 Cu", "the_last_copy's_wavenumbers_cm-1": "95 165 198", "structure_Å": "Cu 4.14 3.10 1.41; Cu 6.68 3.47 1.41; Cu 6.45 6.08 1.80; Cu 8.61 2.50 2.75; Cu -3.73 9.64 1.45; Cu 1.80 3.35 2.49; Cu -0.34 7.55 1.28; Cu 8.68 4.82 2.16; Cu 10.19 1.19 1.35; Cu 0.59 1.19 2.40; Cu 3.16 5.34 1.33; Cu -2.89 7.24 1.50; Cu 5.60 9.38 1.41; Cu -0.89 3.40 2.38; Cu 0.68 5.19 1.33; Cu -1.14 5.86 2.79; Cu -2.62 11.60 2.56; Cu 5.68 1.67 2.71; Cu -0.91 9.93 1.94; Cu 7.61 0.83 1.39"}}, {"copies": 25, "per_nm²": 20.3, "each_further_copy_eV": {"rev-vdW-DF2": 0.03, "r²SCAN+rVV10": 0.08, "optB88-vdW": 0.03, "RPBE": 0.06, "range": "0.05 eV, of values near zero (0.05 eV without RPBE)", "signs": "too near zero to tell"}, "mean_of_all_copies_eV": {"rev-vdW-DF2": 0.09, "r²SCAN+rVV10": 0.15, "optB88-vdW": 0.09, "RPBE": 0.04}, "in_rev-vdW-DF2": {"copies_by_their_bonds": {"Cu to 1 Al": 10, "Cu to 3 Al and 2 Cu": 10, "Cu to 1 Cu": 5}, "bonds_to_the_slab_Å": {"Cu–Al": "2.46 to 2.67", "Cu–Cu": "2.50 to 2.75"}, "to_the_nearest_other_copy_Å": "2.43 to 2.49", "contacts_of_bonding_length_between_copies": {"Cu–Cu": 75}, "mean_bader_charge_e": -0.21, "work_function_eV": 4.79, "largest_move_of_a_slab_atom_Å": 0.29, "the_last_copy_is_bonded": "Cu to 1 Al", "the_last_copy's_wavenumbers_cm-1": "109 143 171", "structure_Å": "Cu 0.58 0.98 2.53; Cu -2.85 7.23 1.44; Cu 6.75 7.41 2.54; Cu 3.01 1.09 2.45; Cu 10.19 1.18 1.40; Cu -0.37 7.41 1.40; Cu 0.81 9.39 2.45; Cu 4.32 7.32 2.44; Cu 7.84 5.24 2.44; Cu 1.93 3.26 2.54; Cu 4.19 3.07 1.44; Cu 3.24 9.49 2.54; Cu -0.50 3.16 2.44; Cu -1.59 5.34 2.54; Cu 5.45 1.19 2.54; Cu 5.41 5.14 2.53; Cu 1.89 7.22 2.52; Cu 7.70 1.00 1.44; Cu 8.93 3.06 2.53; Cu 0.67 5.15 1.44; Cu 3.15 5.34 1.40; Cu 6.67 3.26 1.40; Cu 5.50 9.30 1.44; Cu -3.88 9.49 1.40; Cu -1.63 9.30 2.52"}}, {"copies": 29, "per_nm²": 23.5, "each_further_copy_eV": {"rev-vdW-DF2": 0.21, "r²SCAN+rVV10": 0.13, "optB88-vdW": 0.25, "RPBE": 0.17, "range": "0.12 eV, 63% of their mean size (0.12 eV without RPBE)", "signs": "agree"}, "mean_of_all_copies_eV": {"rev-vdW-DF2": 0.11, "r²SCAN+rVV10": 0.15, "optB88-vdW": 0.11, "RPBE": 0.06}, "in_rev-vdW-DF2": {"copies_by_their_bonds": {"Cu to 3 Al and 2 Cu": 9, "no bond to the slab": 6, "Cu to 1 Al": 6, "Cu to 2 Al and 1 Cu": 4, "Cu to 1 Cu": 2, "Cu to 2 Al and 2 Cu": 1, "Cu to 3 Al and 1 Cu": 1}, "bonds_to_the_slab_Å": {"Cu–Al": "2.41 to 2.93", "Cu–Cu": "2.48 to 2.79"}, "to_the_nearest_other_copy_Å": "2.38 to 2.43", "contacts_of_bonding_length_between_copies": {"Cu–Cu": 91}, "mean_bader_charge_e": -0.21, "work_function_eV": 4.61, "largest_move_of_a_slab_atom_Å": 0.45, "the_last_copy_is_bonded": "Cu to 3 Al and 2 Cu", "the_last_copy's_wavenumbers_cm-1": "129 155 201", "structure_Å": "Cu 9.43 4.36 1.82; Cu 1.25 2.12 1.78; Cu -0.57 3.28 2.94; Cu 10.48 1.36 1.47; Cu 8.73 2.36 2.92; Cu -1.14 6.01 2.99; Cu 0.37 0.27 3.00; Cu 2.10 3.99 3.02; Cu 3.54 10.21 2.86; Cu 1.39 6.60 2.88; Cu 6.91 3.39 1.47; Cu -2.87 7.01 1.41; Cu 3.02 0.86 2.95; Cu 7.49 0.86 1.48; Cu -0.36 7.63 1.38; Cu 7.42 5.52 2.68; Cu 5.42 9.16 1.47; Cu 3.22 5.46 1.45; Cu -3.76 9.64 1.34; Cu 3.84 2.82 1.58; Cu 5.12 4.41 2.83; Cu 7.25 8.05 2.90; Cu -2.09 8.64 2.98; Cu -0.80 10.27 1.81; Cu 5.68 1.88 2.92; Cu 5.38 6.70 2.15; Cu 1.22 9.12 2.66; Cu 3.26 7.93 2.15; Cu 0.51 4.96 1.40"}}], "denser_layers": "The search stopped at our limit of 24 copies a nm². The last rows may lie past any real saturation.", "unevenness": "In rev-vdW-DF2 these counts lie above patches of a thinner and a denser layer: 3 (0.35 eV a cell), 5 (0.38 eV a cell), 13 (0.45 eV a cell), 15 (0.44 eV a cell), 18 (0.44 eV a cell), 20 (0.54 eV a cell). Either the copies gather into islands, or the cell or the search missed a lower arrangement.", "whether_the_methods_agree_on_further_copies": {"margin_eV": 0.05, "on_each_member's_sign": {"agree": 6, "disagree": 1, "too_close_to_tell": 3}, "on_each_pair's_order": {"agree": 32, "disagree": 1, "too_close_to_tell": 12}}, "run_times": ["a search for a fragment's layers with the learned potential PET-MAD (144 atoms): 4,925 s on 16 vCPUs (Intel Xeon).", "anneals by molecular dynamics, and relaxations with a learned potential, and not DFT, 10 runs (116 to 144 atoms): 96 to 144 s each on one shared H100.", "relaxations with a learned potential, and not DFT, 10 runs (116 to 144 atoms): 1 to 2 s each on one shared H100.", "rev-vdW-DF2 relaxation of a slab in our DFT code, 33 runs (115 to 144 atoms): 70 to 645 s each on 16 vCPUs (AMD EPYC, Intel Xeon).", "rev-vdW-DF2 single point on a slab in our DFT code, with a search for lower electronic states, 12 runs (115 to 144 atoms): 61 to 1,090 s each on 16 vCPUs (AMD EPYC, Intel Xeon).", "r²SCAN+rVV10 single point on a slab in our DFT code, with a search for lower electronic states, 11 runs (115 to 144 atoms): 171 to 1,268 s each on 16 vCPUs (AMD EPYC, Intel Xeon).", "optB88-vdW single point on a slab in our DFT code, with a search for lower electronic states, 11 runs (115 to 144 atoms): 67 to 266 s each on 16 vCPUs (AMD EPYC, Intel Xeon).", "RPBE single point on a slab in our DFT code, with a search for lower electronic states, 11 runs (115 to 144 atoms): 43 to 198 s each on 16 vCPUs (AMD EPYC, Intel Xeon).", "rev-vdW-DF2 force constants of an adsorbate by finite differences in our DFT code, 10 runs (116 to 144 atoms): 150 to 865 s each on 16 vCPUs (AMD EPYC, Intel Xeon)."]}